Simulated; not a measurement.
{"formula": "Co10Ge3O16", "space_group": "R-3m", "property": "effective masses", "method": {"name": "r²SCAN+U without spin–orbit coupling or phonons, as the bare bands' conductivity masses, averaged over each edge's carriers at 300 K", "program": "The DFT code and BoltzTraP2 26.3.1"}, "notes": ["A carrier's mass is the harmonic mean over directions.", "The distance to the next band is the least at one k-point, among the states within 0.1 eV of the edge.", "The masses are averaged over magnetic domains.", "A density-of-states mass is that of one band with both spins which would hold as many carriers.", "The moments are held in their order, which a real crystal may have lost at 300 K. Another order, even of nearly the same energy, can halve or double a heavy mass.", "These masses can depend strongly on the U, and with the same U two codes differed by a quarter in one of our tests. Real carriers in such a crystal may hop as small polarons, which are left out.", "The remaining notes are on the crystal's structure and ground state.", "In our tests on oxides, the gap in r²SCAN with a U missed measured ones by 0.5 eV on average, and was about as often too wide as too narrow.", "r²SCAN+U can choose the wrong magnetic order, or give one to a crystal that really has none."], "caution": "Some of these results are doubtful; see the notes after them.", "structure": {"cell": {"a": 5.961, "c": 28.994}, "sites": [["Co", "3a", 0, 0, 0], ["Co", "9d", 0.5, 0, 0.5], ["Co", "18h", 0.1633, 0.8367, 0.5853], ["Ge", "3b", 0, 0, 0.5], ["Ge", "6c", 0, 0, 0.311], ["O", "6c", 0, 0, 0.1236], ["O", "6c", 0, 0, 0.3727], ["O", "18h", 0.1496, 0.8504, 0.4622], ["O", "18h", 0.1639, 0.8361, 0.7079]], "relaxed_in": "r²SCAN+U (U = 2.3 eV on Co)", "starting_structure": "a measured one from the Crystallography Open Database"}, "values": {"electron_mass_mₑ": 0.35, "electron_masses_by_direction_mₑ": {"in the ab plane": 0.33, "along c": 0.39}, "electron_density_of_states_mass_mₑ": 0.22, "effective_density_of_conduction_states_at_300_K_per_cm3": 2.5e+18, "conduction_bottom_at": "Γ", "distance_to_the_next_conduction_band_of_its_spin_eV": 0.41, "distance_to_the_conduction_bottom_of_the_other_spin_eV": 0.24, "hole_mass_mₑ": 8.0, "hole_masses_by_direction_mₑ": {"in the ab plane": 6.2, "along c": 18}, "hole_density_of_states_mass_mₑ": 4.3, "effective_density_of_valence_states_at_300_K_per_cm3": 2.2e+20, "valence_top_at": "Γ", "distance_to_the_next_valence_band_of_its_spin_eV": 0.03, "distance_to_the_valence_top_of_the_other_spin_eV": 0.06}, "ground_state": {"method": "r²SCAN+U", "program": "dft", "energy_above_hull_meV_per_atom": 0, "magnetic_order": "ferrimagnetic"}, "notes_on_the_results": {"on_the_method": {"known_error": "We have no test on magnets or on bands as narrow as its holes', whose masses depend strongly on the functional and the U, and whose real carriers often hop as small polarons."}}, "run_times": {"this_property": ["r²SCAN+U single point with band energies, 8 runs (29 atoms, 196 k-points, spin-polarised): from 50 s (bands at 60 k-points) to 77 s (bands at 160 k-points) on 16 vCPUs (AMD EPYC), summing to 8.2 min.", "BoltzTraP2, band interpolation and Boltzmann transport (29 atoms, 16 bands, 367 irreducible k-points): 29 s on 4 vCPUs (Intel Xeon).", "Together these used 2.2 vCPU-hours."]}}